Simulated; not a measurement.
{"film": "organosilicate glass (SiCOH) with two methyl groups to three Si", "gas": "NH₃", "method": "Plane-wave PAW DFT in VASP 6.6.1, at Γ, in fixed periodic cells with one neutral molecule or atom of the gas. The learned potential PET-MAD-S 1.6, with D3, proposed the sites and paths, and chose the optimiser's steps. Any structure here was then relaxed on r²SCAN+rVV10's own forces, with a cutoff of 400 eV and VASP's standard PAW datasets for most non-metals. Those settings also gave the vibrations, and leave multiple bonds such as N₂'s about 1% too long. Energies are single points at those structures, with more accurate datasets and a cutoff of 600 eV, in r²SCAN+rVV10, rev-vdW-DF2, PBE0-D3(BJ) and r²SCAN. The last lacks long-range dispersion, and any of them may prefer another site or path than the first's. Spin is assumed to be absent. Energies have no zero-point or thermal term, unless they say so.", "cells": "The film is modelled by 5 periodic cells, with no surface, which were chosen from 12 for a low energy and a wide gap. Each was built from chosen groups, with no dangling bond, by Wooten, Winer and Weaire's bond switching on our own rough springs, at a chosen 1.45 g/cm³, so its chemistry is assumed, and a deposited film has more defects. The learned potential PET-MAD-S 1.6 then relaxed each, with or without a brief anneal, and kept whichever of 50 or more local disturbances lowered it, and r²SCAN+rVV10 relaxed it to zero stress. This case tried 5 of them, with their atoms relaxed again in VASP.", "check_against_measurements": "This case has no verdict of its own. r²SCAN+rVV10's medians, with zero-point energy, were compared with measurements by marks that were set beforehand. Plain, melt-quenched amorphous SiO₂ passes, against silica glass. For He, Ne, H₂, O₂, Ar and N₂ the barriers to diffusion are off by 0.11 eV (14%) on average, and the permeabilities, at 200 to 1,000 °C, by a factor of 5. With Kr too, the permeabilities' activation energies are off by 0.16 eV (19%). Ar's barriers are too high, and O₂'s and N₂'s too low. SiO₂ of ordinary density that was built by bond switching is too open: its permeabilities are about 30 times too high, and their activation energies just miss their mark of 25%. A looser set of four barriers to diffusion, whose real films may differ from these cells, is off by 44%, and misses its mark of 35%. He's in amorphous ZrSiO₄ is within 1%, and water's is too low by under 10% in SiO₂ and by about a quarter in porous SiCOH, but H₂'s in hydrogenated carbon is six times too high. Against membranes that probably have pores or defects, with no mark, the activation energies of He and H₂ in SiC:H are six to eight times too high, and in the most methylated SiCOH, He's is about 20% too high and CO₂'s a third of the measured one. So a deposited film may pass a gas far more easily than these cells do.", "known_errors": "These are of the barrier to permeation in r²SCAN+rVV10, with percentages of the values' mean size. A case's cells scatter by 0.42 eV (37%) on average, as a standard deviation, so a median of five is itself rough. In cells of 22 films, nearly all of light elements, eight k-points or single points in a second code (our DFT code) each moved it by under 0.01 eV (under 1%) on average. Relaxing at the final settings moved it by 0.02 eV (1%), mostly through one cell that fell by a fifth. In the learned potential, eight copies of the cell with one molecule lowered it by 0.04 eV (3%) on average, and by up to 0.12 eV, in the 20 that converged. A harder search from another seed gave the same value, to 0.03 eV, in 24 of 28 cells, a lower one in two, a higher one in one, and no path in one. ", "film_alone": {"atoms_in_a_cell": {"Si": 27, "C": 18, "O": 45, "H": 54}, "density_g_per_cm3": 1.61, "median_gap_at_Γ_eV": {"r²SCAN+rVV10": 6.12, "rev-vdW-DF2": 5.34, "PBE0-D3(BJ)": 7.88, "r²SCAN": 6.26}}, "definitions": "A cell's path is the lowest that was found on which the gas can go on without end, in any one direction, through the periodic film. A window is a narrow place between two voids, and a top is a maximum of the energy along a path. The barrier to permeation is the highest top's energy minus the free gas's, and is negative where the whole path lies below that. The barrier to diffusion is that top's energy minus the cell's lowest site's, for a gas that has come to equilibrium among the sites. The gas has to stay whole, with no new covalent bond, though it may bind to a metal's ion, and H₂O, NH₃, HF and H₂ to any cation. Nothing here includes pinholes, cracks, grain boundaries, pores wider than a cell or transport after a reaction, any of which can carry far more in a real film. The potential searched the windows, dropping any hop in which the gas reacts, and it alone shows that a path joins up. DFT converged those of its tops that could be the highest, and their rivals, and then relaxed to both sides of the highest. A ring is a loop of the film's bonds at that top. The gas is followed in straight lines from the top to the minima on both sides, and may cross the smallest ring well before or after the top, which counts only if that ring is still whole. A larger ring is also named if one was found around the gas at the top. A top's lowest vibration is taken for the one along the path, and is left out. The gas's vibrations are harmonic, with the film held. One whose force constant is negative or under 0.05 eV/Å² is listed as soft, and is raised to that wherever it's used. The film's strain energy is that of its atoms as they stand, with the gas taken away, minus the relaxed film's. Two of the film's atoms count as bonded up to 0.33 Å beyond their covalent radii's sum, but not a metal to a metal, Si or Ge, nor two cations that only share an edge. A bond is listed as broken or made only if their distance also changes by more than 0.5 Å.", "cells_with_a_value": 5, "doubts": ["Some of these results are doubtful; see the notes after them."], "median_barrier_to_permeation_eV": {"r²SCAN+rVV10": -0.06, "rev-vdW-DF2": 0.05, "PBE0-D3(BJ)": -0.02, "r²SCAN": 0.13}, "methods_with_dispersion_agree_on_that": {"on_the_sign": false, "spread_eV": 0.11, "as_a_percent_of_r²SCAN+rVV10's": 183}, "median_barrier_to_diffusion_eV": {"r²SCAN+rVV10": 0.35, "rev-vdW-DF2": 0.38, "PBE0-D3(BJ)": 0.36, "r²SCAN": 0.34}, "r²SCAN+rVV10's_medians_with_the_gas's_zero-point_energy_eV": {"permeation": 0.01, "diffusion": 0.38}, "rough_permeability": {"about": "By transition-state theory at each cell's highest top alone: (kT/h) × (q_top/q_gas) × exp(−E/kT) × L²/(3V) ÷ RT. E is the barrier to permeation with no zero-point energy, L the path's repeat and V the cell's volume. q_top is the partition function of the gas's vibrations there, less the lowest, and q_gas the free ideal gas's in a unit volume, both from the bottoms of their wells. Every method takes r²SCAN+rVV10's vibrations. For a dilute gas, the flux through a film is this times the difference in pressure, divided by the thickness. It leaves out other paths and tops, tunnelling, the film's own motion and any change in the film on heating. It's therefore uncertain by a power of ten at best, and by many where the barrier is high, the film is cold or the cells differ.", "median_log10_of_mol_per_m_s_Pa": {"25 °C": {"r²SCAN+rVV10": -15.2, "rev-vdW-DF2": -17.0, "PBE0-D3(BJ)": -15.9, "r²SCAN": -18.4}, "200 °C": {"r²SCAN+rVV10": -15.1, "rev-vdW-DF2": -16.2, "PBE0-D3(BJ)": -15.5, "r²SCAN": -17.1}, "400 °C": {"r²SCAN+rVV10": -15.0, "rev-vdW-DF2": -15.7, "PBE0-D3(BJ)": -15.3, "r²SCAN": -16.4}}, "r²SCAN+rVV10's_in_each_cell": {"25 °C": [-23.2, -13.5, -15.2, -12.4, -17.4], "200 °C": [-20.3, -13.7, -15.1, -13.1, -16.3], "400 °C": [-18.7, -13.7, -15.0, -13.4, -15.6]}}, "by_cell": {"cell 1": {"search": "The potential tried 70 windows and relaxed 67 hops among 121 sites, in 46,396 force calls. The path repeats after 12.1 Å. DFT was run at 1 of its 10 tops, and at 4 of rival paths.", "highest_top": {"energy_above_the_free_gas_eV": {"r²SCAN+rVV10": 0.39, "rev-vdW-DF2": 0.48, "PBE0-D3(BJ)": 0.42, "r²SCAN": 0.59}, "r²SCAN+rVV10": {"it_is": "a converged saddle", "zero-point_energy_above_the_free_gas's_eV": 0.09, "gas's_wavenumbers_per_cm": [180, 220, 260, 320, 430, 1070, 1640, 1660, 3470, 3570, 3630], "gas's_bonds_Å": [1.013, 1.018, 1.018], "nearest_contacts_Å": "H···H 1.87, H···H 2.06, H···H 2.10, H···H 2.16, H···H 2.19, H···H 2.20", "gas's_Bader_charge": 0.0, "from_its_centre_to_the_untouched_film's_nearest_atom_Å": 1.89, "film's_largest_move_Å": "H 0.69", "film's_strain_energy_eV": 0.37, "film's_bonds_changed": "none", "gas's_atoms_from_its_centre_Å": "N 0.02 -0.02 -0.06; H 0.68 0.61 0.39; H -0.85 0.48 -0.13; H -0.13 -0.78 0.60", "film's_atoms_within_4_Å_of_that_centre": "H 1.99 -0.93 -0.15; H -2.24 -0.51 0.64; H -0.35 2.24 -1.07; H -0.81 -2.23 -0.92; H -0.57 2.49 0.70; H 1.66 -1.83 1.34; C 2.44 -1.54 0.63; C -0.52 2.98 -0.28; H 2.35 1.95 0.17; H -3.01 0.95 -0.03; C -3.12 0.12 0.67; C -1.73 -2.82 -0.81; H 3.18 -0.94 1.17; H -2.58 -2.17 -1.03; O -1.82 -2.40 2.01; H 3.52 0.88 -0.62; H 0.34 3.65 -0.27; H -0.62 0.61 -3.62; C 3.38 1.88 -0.19; H -0.06 -0.79 3.86"}}, "barrier_to_diffusion_eV": {"r²SCAN+rVV10": 0.78, "rev-vdW-DF2": 0.79, "PBE0-D3(BJ)": 0.73, "r²SCAN": 0.76}, "the_step_across_that_top_in_r²SCAN+rVV10": {"gas's_move_Å": 5.9, "film's_largest_move_Å": 1.9, "smallest_ring_found_that_the_gas_passes_through": "our search found none, but can miss a large one", "top_above_the_minima_on_its_two_sides,_at_the_relaxations'_settings_eV": [0.53, 0.66]}}, "cell 2": {"search": "The potential tried 71 windows and relaxed 44 hops among 83 sites, in 29,259 force calls. The path repeats after 17.4 Å. DFT was run at 5 of its 11 tops, and at 0 of rival paths.", "highest_top": {"energy_above_the_free_gas_eV": {"r²SCAN+rVV10": -0.11, "rev-vdW-DF2": -0.08, "PBE0-D3(BJ)": -0.07, "r²SCAN": 0.07}, "r²SCAN+rVV10": {"it_is": "a converged saddle", "zero-point_energy_above_the_free_gas's_eV": 0.06, "gas's_wavenumbers_per_cm": [110, 140, 180, 200, 300, 1110, 1640, 1660, 3440, 3550, 3560], "gas's_bonds_Å": [1.019, 1.02, 1.02], "nearest_contacts_Å": "H···H 2.22, H···H 2.23, H···H 2.28, H···H 2.42, H···O 2.54, H···C 2.59", "gas's_Bader_charge": 0.01, "from_its_centre_to_the_untouched_film's_nearest_atom_Å": 1.82, "film's_largest_move_Å": "H 1.19", "film's_strain_energy_eV": 0.16, "film's_bonds_changed": "none", "gas's_atoms_from_its_centre_Å": "N 0.05 -0.04 0.03; H -0.02 -0.28 -0.95; H -0.88 -0.19 0.42; H 0.17 0.98 0.04", "film's_atoms_within_4_Å_of_that_centre": "H 0.29 0.90 2.46; H -1.07 1.76 1.71; H 0.29 -2.46 -1.21; H 1.77 -1.56 -1.52; O -0.92 2.28 -1.85; C -0.51 1.63 2.64; C 1.15 -2.39 -1.88; H -0.85 -1.02 3.03; H 2.06 -1.18 2.46; O 0.71 3.54 -0.27; O -3.17 0.91 -1.65; H -3.38 -1.53 0.22; H -1.19 1.23 3.40; Si -2.20 1.71 -2.65"}}, "barrier_to_diffusion_eV": {"r²SCAN+rVV10": 0.34, "rev-vdW-DF2": 0.33, "PBE0-D3(BJ)": 0.34, "r²SCAN": 0.32}, "the_step_across_that_top_in_r²SCAN+rVV10": {"gas's_move_Å": 4.2, "film's_largest_move_Å": 1.0, "smallest_ring_found_that_the_gas_passes_through": "our search found none, but can miss a large one", "top_above_the_minima_on_its_two_sides,_at_the_relaxations'_settings_eV": [0.14, 0.29]}}, "cell 3": {"search": "The potential tried 72 windows and relaxed 76 hops among 118 sites, in 46,704 force calls. The path repeats after 12.3 Å. DFT was run at 6 of its 11 tops, and at 7 of rival paths.", "highest_top": {"energy_above_the_free_gas_eV": {"r²SCAN+rVV10": -0.06, "rev-vdW-DF2": 0.05, "PBE0-D3(BJ)": -0.02, "r²SCAN": 0.13}, "r²SCAN+rVV10": {"it_is": "a structure that was relaxed across the path, where the energy was still rising", "zero-point_energy_above_the_free_gas's_eV": 0.07, "gas's_wavenumbers_per_cm": [150, 170, 250, 290, 370, 1060, 1640, 1660, 3440, 3550, 3570], "gas's_bonds_Å": [1.018, 1.019, 1.02], "nearest_contacts_Å": "H···H 2.11, H···H 2.17, H···O 2.26, H···H 2.29, H···H 2.32, N···H 2.48", "gas's_Bader_charge": 0.0, "from_its_centre_to_the_untouched_film's_nearest_atom_Å": 1.9, "film's_largest_move_Å": "H 0.71", "film's_strain_energy_eV": 0.18, "film's_bonds_changed": "none", "gas's_atoms_from_its_centre_Å": "N 0.06 0.03 -0.02; H -0.60 -0.19 -0.77; H 0.28 -0.85 0.44; H -0.45 0.58 0.67", "film's_atoms_within_4_Å_of_that_centre": "H -2.15 -1.03 0.74; H 2.26 0.84 0.77; H -1.70 1.80 -0.52; H 0.97 -2.25 -1.07; H 0.58 -1.21 -2.44; O 0.04 1.45 2.69; C 1.14 -2.10 -2.13; H -1.59 1.80 -2.29; C -2.27 1.95 -1.44; C 2.70 0.83 1.77; Si 1.39 0.58 3.03; O 0.94 -1.00 3.13; C -3.06 -1.30 1.29; H 2.20 -1.90 -2.27; H 1.96 -2.95 1.12; H 3.46 0.04 1.80; H -2.76 -1.58 2.30; O -3.25 -0.63 -2.11; H 3.35 0.02 -2.13"}}, "barrier_to_diffusion_eV": {"r²SCAN+rVV10": 0.35, "rev-vdW-DF2": 0.38, "PBE0-D3(BJ)": 0.36, "r²SCAN": 0.34}}, "cell 4": {"search": "The potential tried 72 windows and relaxed 56 hops among 90 sites, in 29,707 force calls. The path repeats after 12.3 Å. DFT was run at 7 of its 8 tops, and at 0 of rival paths.", "highest_top": {"energy_above_the_free_gas_eV": {"r²SCAN+rVV10": -0.19, "rev-vdW-DF2": -0.13, "PBE0-D3(BJ)": -0.17, "r²SCAN": -0.01}, "r²SCAN+rVV10": {"zero-point_energy_above_the_free_gas's_eV": 0.06, "gas's_wavenumbers_per_cm": [120, 160, 170, 210, 270, 1040, 1640, 1650, 3460, 3570, 3600], "gas's_bonds_Å": [1.015, 1.019, 1.019], "nearest_contacts_Å": "H···H 2.12, H···H 2.26, H···O 2.26, H···H 2.27, N···H 2.34, H···H 2.35", "gas's_Bader_charge": 0.0, "from_its_centre_to_the_untouched_film's_nearest_atom_Å": 2.18, "film's_largest_move_Å": "H 0.84", "film's_strain_energy_eV": 0.11, "film's_bonds_changed": "none", "gas's_atoms_from_its_centre_Å": "N 0.01 -0.07 -0.01; H -0.96 0.08 0.25; H 0.58 0.32 0.74; H 0.19 0.51 -0.83", "film's_atoms_within_4_Å_of_that_centre": "H 1.16 -2.08 -0.33; H -1.88 -0.38 -1.76; H -1.72 1.36 -2.04; H 2.41 1.08 1.49; H -0.07 2.19 2.14; H -1.22 2.68 0.89; H 2.38 -0.65 1.90; C -2.43 0.53 -2.02; H 1.41 0.49 2.85; O -3.12 0.58 0.68; C 2.36 0.36 2.32; C 1.50 -2.87 -1.01; H -2.36 -2.54 0.36; O -0.63 -2.04 -2.81; O -2.22 -1.03 2.55; C -0.85 2.92 1.89; Si 0.96 -2.45 -2.71; O 1.82 -1.19 -3.27; Si -3.76 0.83 -0.80; Si -3.28 0.15 2.23"}}, "barrier_to_diffusion_eV": {"r²SCAN+rVV10": 0.16, "rev-vdW-DF2": 0.19, "PBE0-D3(BJ)": 0.18, "r²SCAN": 0.18}, "the_step_across_that_top_in_r²SCAN+rVV10": {"gas's_move_Å": 2.9, "film's_largest_move_Å": 1.0, "smallest_ring_found_that_the_gas_passes_through": "our search found none, but can miss a large one", "top_above_the_minima_on_its_two_sides,_at_the_relaxations'_settings_eV": [0.06, 0.14]}}, "cell 5": {"search": "The potential tried 71 windows and relaxed 73 hops among 136 sites, in 43,768 force calls. The path repeats after 16.9 Å. DFT was run at 3 of its 9 tops, and at 6 of rival paths.", "highest_top": {"energy_above_the_free_gas_eV": {"r²SCAN+rVV10": 0.1, "rev-vdW-DF2": 0.19, "PBE0-D3(BJ)": 0.13, "r²SCAN": 0.29}, "r²SCAN+rVV10": {"it_is": "the highest of a few structures that were relaxed across the path, as no saddle converged near the proposed one", "zero-point_energy_above_the_free_gas's_eV": 0.07, "gas's_wavenumbers_per_cm": [140, 150, 190, 280, 360, 1050, 1640, 1640, 3440, 3560, 3590], "gas's_bonds_Å": [1.016, 1.019, 1.021], "nearest_contacts_Å": "H···H 2.08, H···H 2.15, H···H 2.18, H···C 2.38, H···H 2.39, H···H 2.49", "gas's_Bader_charge": 0.0, "from_its_centre_to_the_untouched_film's_nearest_atom_Å": 1.74, "film's_largest_move_Å": "H 1.14", "film's_strain_energy_eV": 0.27, "film's_bonds_changed": "none", "gas's_atoms_from_its_centre_Å": "N 0.03 0.06 0.00; H -0.85 0.08 0.51; H -0.18 -0.33 -0.92; H 0.63 -0.60 0.48", "film's_atoms_within_4_Å_of_that_centre": "H -1.42 1.68 -0.81; H -0.91 -2.42 -0.02; H 2.62 0.26 0.36; H -2.57 0.41 -1.26; H 1.62 1.58 -1.82; H 2.49 -1.45 0.83; C -2.28 1.44 -1.44; C 2.92 -0.48 1.09; O 0.87 -0.23 3.07; C -1.71 -2.82 0.61; H -2.59 -2.18 0.51; H 2.38 -1.64 -2.28; Si 2.47 -0.06 2.82; C 2.69 1.64 -2.04; H 3.23 1.74 -1.09; O -1.31 -1.63 3.25; H -3.11 2.09 -1.14; Si -0.51 -0.37 3.87; H 3.01 0.71 -2.52; Si -1.19 -2.99 2.37"}}, "barrier_to_diffusion_eV": {"r²SCAN+rVV10": 0.62, "rev-vdW-DF2": 0.66, "PBE0-D3(BJ)": 0.61, "r²SCAN": 0.58}, "the_step_across_that_top_in_r²SCAN+rVV10": {"gas's_move_Å": 5.4, "film's_largest_move_Å": 0.8, "smallest_ring_found_that_the_gas_passes_through": "our search found none, but can miss a large one", "top_above_the_minima_on_its_two_sides,_at_the_relaxations'_settings_eV": [0.35, 0.6]}}}, "notes_on_the_results": {"doubts": ["The search in cell 1 stopped at its limit, so a lower path is more likely to have been missed there.", "The relaxations from the two sides of cell 3's highest top ended in about the same place, so DFT hasn't shown what it joins.", "At cell 3's highest top, no saddle was accepted, and the energy was still rising along the proposed direction, so that value could be too low or too high.", "The search in cell 3 stopped at its limit, so a lower path is more likely to have been missed there.", "The search in cell 5 stopped at its limit, so a lower path is more likely to have been missed there."]}, "run_times": ["r²SCAN+rVV10 relaxation and vibrations of the free gas, in VASP (4 atoms): 650 s on 16 vCPUs (Intel Xeon).", "single points in r²SCAN+rVV10, then rev-vdW-DF2, then r²SCAN, then PBE0-D3(BJ), in VASP, 16 runs (4 to 148 atoms): 165 to 2,418 s each on 16 vCPUs (AMD EPYC, Intel Xeon).", "r²SCAN+rVV10 relaxation of the film alone, in VASP, 13 runs (144 atoms): 234 to 1,457 s each on 16 vCPUs (AMD EPYC, Intel Xeon).", "the search for sites and paths with the learned potential PET-MAD-S 1.6, 5 runs (148 atoms): 6,112 to 10,903 s each on 16 vCPUs (AMD EPYC, Intel Xeon).", "r²SCAN+rVV10 relaxation of the gas at a site, in VASP, 20 runs (148 atoms): 154 to 544 s each on 16 vCPUs (AMD EPYC, Intel Xeon).", "r²SCAN+rVV10 search for the saddle at a top, in VASP, 39 runs (148 atoms): 385 to 3,082 s each on 16 vCPUs (AMD EPYC, Intel Xeon).", "r²SCAN+rVV10 relaxations from both sides of the highest top, in VASP, 5 runs (148 atoms): 741 to 1,775 s each on 16 vCPUs (AMD EPYC).", "single points in r²SCAN+rVV10, in VASP, 10 runs (144 atoms): 263 to 501 s each on 16 vCPUs (AMD EPYC, Intel Xeon).", "r²SCAN+rVV10 vibrations of the gas in the held film, in VASP, 10 runs (148 atoms): 991 to 1,948 s each on 16 vCPUs (AMD EPYC, Intel Xeon)."]}